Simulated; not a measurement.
{"formula": "Sc2CoRhGa4", "space_group": "Amm2", "property": "plasma frequency and Fermi velocity", "method": {"name": "r²SCAN", "program": "The DFT code and BoltzTraP2 26.3.1", "known_error": "In our tests on 28 metals, its plasma frequencies missed the measured ones by 13% in the median and were mostly too high, most of all in the magnets Fe and FeSn, at 1.7 and 2.6 times the measured."}, "notes": ["BoltzTraP2 interpolated the bands from 5256 irreducible k-points. The sums over the Fermi surface are at 300 K, without spin–orbit coupling. The plasma frequency is Drude's, unscreened. All electrons are taken to have one mean free path λ, which isn't calculated. Correlations that make electrons heavier are left out.", "These are the figures of the magnetic order that is given, and can change much with that order.", "The remaining notes are on the crystal's structure and ground state.", "r²SCAN puts the magnetic metals Cr, Fe and Co too low in energy beside many of their compounds, so one that has been made can seem unstable, most of all where that element is among its competing phases."], "caution": "The crystal's structure or ground state is in some doubt; see the notes after the results.", "structure": {"cell": {"a": 6.506, "b": 4.113, "c": 9.542}, "sites": [["Sc", "2a", 0, 0, 0], ["Sc", "2b", 0.5, 0, 0.1539], ["Co", "2a", 0, 0, 0.2807], ["Rh", "2b", 0.5, 0, 0.872], ["Ga", "4c", 0.1922, 0, 0.7116], ["Ga", "4c", 0.2937, 0, 0.4388]], "relaxed_in": "r²SCAN", "starting_structure": "a calculated one from the Open Quantum Materials Database"}, "values": {"plasma_frequency_eV": 3.19, "rms_fermi_velocity_1e5_m_per_s": 3.4, "resistivity_times_mean_free_path_1e-16_ohm_m2": 17.6, "lowest_plasma_frequency_eV": 2.82, "highest_plasma_frequency_eV": 3.66, "resistivity_times_mean_free_path_along_best_axis_1e-16_ohm_m2": 13.4, "resistivity_times_mean_free_path_along_worst_axis_1e-16_ohm_m2": 20.8}, "ground_state": {"method": "r²SCAN", "program": "dft", "energy_above_hull_meV_per_atom": 41, "magnetic_order": "antiferromagnetic"}, "notes_on_the_results": {"notes": ["The plasma frequency is 3.66 eV along c, 3.05 along b and 2.82 along a, with a root mean square of 3.19. On their own k-mesh, these sums have 0.54 states per eV and atom at the Fermi level.", "The resistivity times λ is 13.4 × 10⁻¹⁶ Ω m² along c, 20.7 along b and 20.8 along a, with a harmonic mean of 17.6.", "The remaining notes are on the crystal's structure and ground state.", "Only some starts reach its moments, and DFT often gives such a metal moments that the real one lacks, so this one's may not be real."]}, "run_times": {"this_property": ["r²SCAN single point with band energies, 20 runs (16 atoms, 384 k-points, spin-polarised): from 1.9 min (bands at 97 k-points) to 5.0 min (bands at 584 k-points) on 16 vCPUs (AMD EPYC), summing to 67 min.", "BoltzTraP2, band interpolation and Boltzmann transport, 4 runs (16 atoms, 16 bands): from 6 s (97 irreducible k-points) to 26 s (1,759 irreducible k-points) on 4 vCPUs (AMD EPYC), summing to 51 s.", "BoltzTraP2, band interpolation and Boltzmann transport (16 atoms, 16 bands, 5,256 irreducible k-points): 1.7 min on 32 vCPUs (AMD EPYC).", "Together these used 19 vCPU-hours."]}}